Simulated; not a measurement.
{"formula": "Sc3Ni2Ga", "space_group": "P4/mmm", "property": "electric field gradients and quadrupole couplings", "method": {"name": "r²SCAN", "program": "our DFT code", "known_error": "In our tests on 74 crystals, 83 quadrupole couplings of various elements lay typically 10% from the measured ones, and within 25% four times in five, though small ones can be far off."}, "notes": ["The gradients are for atoms at rest. Vzz is the tensor's principal value of largest size. A coupling is the size of eQVzz/h, for the isotope's tabulated quadrupole moment Q (Stone, IAEA, INDC(NDS)-0833, 2021). A site's number counts its element's sites in the structure's order.", "The gradient at Ni is less sure than the known error says. In our repeats of gradients over 0.3 × 10²¹ V/m² that passed our other checks, our DFT code's and VASP's sizes differed by over a quarter at 17 of 48 sites of Ni and 12 of 44 of Ir, against 4% of all others."], "caution": "Some of these results are doubtful; see the notes after them.", "values": {"sites": {"Sc1": {"Vzz_1e21_V_per_m2": -0.37, "asymmetry": 0.0, "isotope": "45Sc", "quadrupole_coupling_size_MHz": 1.98, "highest_NQR_line_MHz": 0.425}, "Sc2": {"Vzz_1e21_V_per_m2": 0.32, "asymmetry": 0.0, "isotope": "45Sc", "quadrupole_coupling_size_MHz": 1.69, "highest_NQR_line_MHz": 0.362}, "Ni": {"Vzz_1e21_V_per_m2": 0.19, "asymmetry": 0.0, "isotope": "61Ni", "quadrupole_coupling_size_MHz": 0.758, "highest_NQR_line_MHz": 0.379}, "Ga": {"Vzz_1e21_V_per_m2": -3.76, "asymmetry": 0.0, "Vzz_axis": "along c", "isotope": "69Ga", "quadrupole_coupling_size_MHz": 15.6, "highest_NQR_line_MHz": 7.78}}}, "structure": {"cell": {"a": 3.193, "c": 9.792}, "sites": [["Sc", "1a", 0, 0, 0], ["Sc", "2g", 0, 0, 0.3154], ["Ni", "2h", 0.5, 0.5, 0.163], ["Ga", "1d", 0.5, 0.5, 0.5]], "relaxed_in": "r²SCAN", "starting_structure": "a calculated one from the Alexandria database"}, "ground_state": {"method": "r²SCAN", "program": "our DFT code", "energy_above_hull_meV_per_atom": 23, "magnetic_order": "none"}, "notes_on_the_results": {"notes": ["By Löwdin's projections, Ga's p orbital along the axis of Vzz holds 1.03 electrons, and the two across it 0.82 each on average. These counts move charge from anions to cations, so they compare only between sites with like neighbours, and to about 0.03 electron. In our tests such counts followed large changes of a gradient, but not always those of about 10%.", "At Sc1, Sc2 and Ni, a coarser mesh of k-points may change the gradient by up to a quarter, or by 0.04 × 10²¹ V/m² where it is small."]}, "run_times": {"this_property": ["Our DFT code, r²SCAN single point with electric field gradients (6 atoms, 3,888 k-points): 12 s on 16 vCPUs (AMD EPYC).", "Our DFT code, r²SCAN single point with electric field gradients (6 atoms, 1,960 k-points): 21 s on 4 vCPUs (AMD EPYC).", "Our DFT code, r²SCAN single point (6 atoms, 864 k-points): 12 s on 4 vCPUs (AMD EPYC).", "Together these used 5.4 vCPU-minutes."]}}